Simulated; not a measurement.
{"material": "I4₁/amd ZrSiO₄(110) on Im-3m W(110)", "what": "A dielectric film's permittivity, and the inverse capacitance of its ideal interface, calculated in r²SCAN+rVV10", "check_against_measurements": "The interface capacitance from this method failed its check against measurements, so it is only an ideal, abrupt interface's and shouldn't be taken for a real device's. On six measured capacitors it did worse than guessing, being about 60 m²/F too low for two of amorphous Al₂O₃, for which sapphire stood in, and from 7 too low to 9 too high for the others. The permittivities were far better than guessing, but also missed the bars that were set beforehand: the static one through a few crystals with soft modes, and the electronic one narrowly.", "cell": {"method": "Both lattices are from r²SCAN+rVV10 in VASP, and the electrode is strained to fit the film. This is the pair's smallest fit, whose faces needn't be those that would grow. The learned potential PET-MAD, with D3's dispersion, relaxed 32 placings and chose the endings and how the two lie. r²SCAN+rVV10 in our DFT code then relaxed the stack to 0.01 eV/Å, within any symmetry that it nearly had, and with the electrode's last 3 Å held where that potential left it. The DFT runs have no spin. It wasn't searched for unstable modes, and nothing tests whether the two would react.", "film": {"bulk_lattice_lengths_A": [6.605, 6.605, 5.99], "atoms": 120, "thickness_between_outer_atoms_A": 22.9, "plane_at_the_interface_before_relaxing": "4 O"}, "electrode": {"bulk_lattice_lengths_A": [3.159, 3.159, 3.159], "atoms": 40, "thickness_between_outer_atoms_A": 8.9, "plane_at_the_interface_before_relaxing": "8 W", "strain_in_the_plane": "+1.4% and −2.2%"}, "shortest_distance_across": "2.06 Å, from the electrode's W to the film's O"}, "definitions": "The permittivity is along the film's normal. For a film of thickness t, 1/C per area is t/(ε ε₀) plus this one interface's inverse capacitance, and a capacitor's other interface adds its own. t counts from where the film would begin if all its atoms had the density of its middle, and each Å by which that plane is moved into the film adds 11.29/ε m²/F. A negative value only means that the film acts thinner than t. The added oxide thickness is the same quantity in Å of SiO₂. The electrode's imperfect screening is included. A small part of that, the Fermi level's rise within its bands, was worked out from its levels outside the program. Here t counts from 1.53 Å above the electrode's highest atom. Our DFT code's own output counts t from the input's dielectric_boundary, midway between the two sides, and lacks that small part, so it prints another value.", "with_relaxed_ions": {"method": "r²SCAN+rVV10, on 5×3 k-points with 0.15 eV of Gaussian smearing. A charged sheet over the film draws in 3×10¹² electrons per cm², and the values come from a straight line through the potential's change in the film. The ions relax in its field, at 0 K, with the film free along its normal and in shear but clamped in its plane. Constant forces cancel those that the first relaxation left.", "program": "Our DFT code (PAW, 500 eV)", "known_error": "The permittivity was a median of 4% from measurements at room temperature, on 39 crystals, but four of the five measured above 30 came out 18 to 110% too high. The inverse capacitance failed its check, and in trials on about 40 stacks a thicker film, a tighter relaxation or an electrode's finer k-mesh moved it by up to 0.8 m²/F, but for one that then fell into another structure.", "errors_from_the_lines_bend_and_any_leak_alone": {"permittivity": 0.008, "inverse_capacitance_m2_per_F": 0.007}, "static_permittivity": 12.4, "inverse_interface_capacitance_m2_per_F": -0.3, "added_oxide_thickness_A": -0.1}, "with_frozen_ions": {"method": "r²SCAN+rVV10, on 5×3 k-points with 0.15 eV of Gaussian smearing. A charged sheet over the film draws in 3×10¹² electrons per cm², and the values come from a straight line through the potential's change in the film. The ions are frozen.", "program": "Our DFT code (PAW, 500 eV)", "known_error": "The permittivity was 5% too high on average, against 36 measured crystals. This inverse capacitance wasn't compared with measurements. A k-mesh twice as fine moved it by up to 0.3 m²/F on ten electrodes. VASP repeated it within 0.5 on five of the six stacks that had a value in both codes.", "errors_from_the_lines_bend_and_any_leak_alone": {"permittivity": 0.004, "inverse_capacitance_m2_per_F": 0.03}, "electronic_permittivity": 3.83, "inverse_interface_capacitance_m2_per_F": -1.4, "added_oxide_thickness_A": -0.5}, "bulk_crystal": {"method": "The dielectric response of the film's bulk crystal in r²SCAN+rVV10, along the film's normal, at 0 K and in a fixed cell", "program": "our DFT code", "known_error": "Against measurements, the electronic value was 5% too high on average (41 crystals). The static one was a median of 5% off (43), but up to 60% too high where a mode is soft, and over three times too high in rutile.", "pressure_at_this_lattice_GPa": -0.2, "static_permittivity": 12.5, "electronic_permittivity": 3.83}, "structure": {"about": "As relaxed above. The first 120 atoms are the film's.", "cell_in_the_plane_A": [[5.548, 0.0], [0.918, 10.084]], "symbols": "O O Zr Si O O O O Zr Si O O O O Zr Si O O O O Zr Si O O O O Zr Si O O O O Zr Si O O O O Zr Si O O O O Zr Si O O O O Zr Si O O O O Zr Si O O O O Zr Si O O O O Zr Si O O O O Zr Si O O O O Zr Si O O O O Zr Si O O O O Zr Si O O O O Zr Si O O O O Zr Si O O O O Zr Si O O O O Zr Si O O W W W W W W W W W W W W W W W W W W W W W W W W W W W W W W W W W W W W W W W W", "positions_A": "5.82 3.61 39.57; 2.96 1.43 39.57; 4.39 2.52 38.55; 0.46 5.04 38.78; 4.66 4.74 37.83; 4.12 0.30 37.83; 2.94 2.94 37.14; 0.29 2.10 37.14; 3.23 5.04 36.31; 1.62 2.52 36.29; 1.47 3.88 35.43; 1.76 1.16 35.43; 4.53 1.16 34.84; 4.25 3.89 34.84; 0.46 5.04 33.97; 4.39 2.52 33.97; 3.09 2.08 33.11; 5.69 2.96 33.11; 1.30 0.44 32.50; 1.93 4.60 32.50; 1.62 2.52 31.64; 3.23 5.04 31.63; 5.40 1.37 30.77; 3.38 3.67 30.77; 0.60 3.67 30.16; 2.63 1.37 30.16; 4.39 2.52 29.30; 0.46 5.04 29.30; 4.70 4.60 28.44; 4.08 0.44 28.44; 2.92 2.96 27.83; 0.31 2.08 27.83; 3.23 5.04 26.97; 1.62 2.52 26.97; 1.47 3.89 26.11; 1.76 1.15 26.10; 4.54 1.15 25.49; 4.24 3.89 25.49; 2.77 0.00 24.63; 4.39 2.52 24.63; 3.09 2.08 23.77; 5.69 2.96 23.77; 1.30 0.44 23.16; 1.93 4.60 23.16; 1.61 2.52 22.29; 3.23 5.04 22.30; 5.39 1.37 21.44; 3.38 3.68 21.44; 0.61 3.68 20.82; 2.61 1.36 20.81; 4.38 2.52 19.97; 0.46 5.04 19.95; 4.74 4.58 19.06; 4.08 0.47 19.09; 2.87 3.03 18.53; 0.26 2.10 18.48; 6.47 10.08 17.59; 1.59 2.52 17.67; 1.44 3.83 16.68; 1.85 1.09 16.95; 3.51 8.66 39.57; 0.64 6.47 39.57; 2.07 7.56 38.55; 3.69 10.08 38.78; 2.34 9.79 37.83; 1.81 5.34 37.83; 6.17 7.99 37.14; 3.52 7.14 37.14; 5.55 0.00 36.31; 4.85 7.56 36.29; 4.71 8.93 35.43; 4.99 6.20 35.43; 2.21 6.20 34.84; 1.93 8.93 34.84; 3.69 10.08 33.97; 2.07 7.56 33.97; 0.77 7.13 33.11; 3.38 8.00 33.11; 4.54 5.48 32.50; 5.16 9.65 32.50; 4.85 7.56 31.64; 0.92 10.08 31.63; 3.09 6.41 30.77; 1.06 8.72 30.77; 3.84 8.72 30.16; 5.86 6.41 30.16; 2.07 7.56 29.30; 3.69 10.08 29.30; 2.39 9.65 28.44; 1.76 5.48 28.44; 6.15 8.00 27.83; 3.55 7.13 27.83; 0.92 10.08 26.96; 4.85 7.56 26.97; 4.70 8.93 26.10; 5.00 6.20 26.11; 2.22 6.20 25.49; 1.93 8.93 25.49; 6.01 5.04 24.63; 2.08 7.56 24.63; 0.77 7.12 23.77; 3.38 8.00 23.77; 4.54 5.48 23.16; 5.16 9.64 23.16; 4.85 7.56 22.29; 0.92 10.08 22.30; 3.09 6.41 21.44; 1.07 8.71 21.44; 3.86 8.72 20.81; 5.86 6.41 20.82; 2.09 7.57 19.97; 3.69 10.08 19.94; 2.39 9.61 19.09; 1.73 5.51 19.06; 6.20 7.98 18.48; 3.60 7.05 18.53; 3.23 5.04 17.66; 4.87 7.57 17.67; 4.61 8.99 16.95; 5.03 6.26 16.68; 4.62 1.26 6.00; 3.70 2.52 8.16; 4.62 1.27 10.40; 3.68 2.52 12.64; 4.61 1.31 14.77; 5.55 3.78 6.00; 4.62 5.04 8.16; 5.55 3.78 10.43; 4.62 5.04 12.70; 5.53 3.70 14.93; 0.92 6.30 6.00; 5.54 7.56 8.16; 0.92 6.30 10.43; 5.54 7.55 12.67; 0.94 6.38 14.93; 1.84 8.82 6.00; 6.47 10.08 8.16; 1.84 8.82 10.40; 0.00 0.00 12.63; 1.85 8.77 14.77; 1.85 1.26 6.00; 0.92 2.52 8.16; 1.84 1.26 10.40; 0.92 2.53 12.67; 1.85 1.18 14.89; 2.77 3.78 6.00; 1.85 5.04 8.16; 2.76 3.79 10.42; 1.84 5.05 12.70; 2.83 3.79 14.92; 3.69 6.30 6.00; 2.77 7.56 8.16; 3.70 6.30 10.42; 2.79 7.56 12.64; 3.64 6.29 14.92; 4.62 8.82 6.00; 3.69 10.08 8.16; 4.62 8.82 10.40; 2.77 0.00 12.61; 4.62 8.91 14.89"}, "run_times": ["structure search with the learned potential PET-MAD and D3 (160 atoms): 293 s on 16 vCPUs (Intel Xeon).", "r²SCAN+rVV10 relaxation of the stack in our DFT code (160 atoms): 312 s on 16 vCPUs (AMD EPYC).", "r²SCAN+rVV10 gating of the stack with frozen ions in our DFT code (160 atoms): 777 s on 16 vCPUs (AMD EPYC).", "r²SCAN+rVV10 gating of the stack with relaxed ions in our DFT code (160 atoms): 1,178 s on 32 vCPUs (AMD EPYC).", "r²SCAN+rVV10 dielectric response of the bulk crystal in our DFT code (12 atoms): 70 s on 16 vCPUs (Intel Xeon)."]}